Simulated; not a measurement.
{"formula": "SrCuF5", "space_group": "C2/c", "property": "refractive index and optical absorption", "method": {"name": "r²SCAN by independent particles, moved to HSE06's gap, without excitons, local fields, phonons or spin–orbit coupling", "program": "dft", "known_error": "We have no test on magnets, and in our tests on 54 other crystals with direct gaps over 1.2 eV, it missed the refractive index measured below the gap by 3% on average."}, "notes": ["The onsets share the error of HSE06's gap. In our tests on 44 magnetic insulators of 3d metals, HSE06 missed the measured gap, mostly an edge of absorption, by 0.7 eV on average, and was usually too wide.", "The remaining notes are on the crystal's structure and ground state.", "r²SCAN can choose the wrong magnetic order, or give one to a crystal that really has none."], "caution": "Some of these results are doubtful; see the notes after them.", "structure": {"cell": {"a": 9.237, "b": 6.624, "c": 7.688, "beta": 114.76}, "sites": [["Sr", "4e", 0, 0.4523, 0.25], ["Cu", "4a", 0, 0, 0], ["F", "4e", 0, 0.0559, 0.25], ["F", "8f", 0.0195, 0.2809, -0.0226], ["F", "8f", 0.2183, 0.0291, 0.6127]], "relaxed_in": "r²SCAN", "starting_structure": "a calculated one from the Alexandria database"}, "values": {"refractive_index_at_long_wavelengths": 1.6, "electronic_permittivity": 2.55, "refractive_index_at_589_nm": 1.65, "refractive_index_at_589_nm_by_polarisation": {"along b": 1.55, "perpendicular to the bc plane": 1.61, "along c": 1.77}, "birefringence_at_long_wavelengths": 0.16, "birefringence_at_589_nm": 0.219, "abbe_number": 14, "onset_of_direct_absorption_at_1_per_μm_eV": 3.54, "onset_above_band_gap_eV": 0.06, "onset_of_direct_absorption_at_10_per_μm_eV": 3.55, "direct_absorption_at_589_nm_per_μm": 0, "efficiency_of_an_ideal_solar_cell_0.5_μm_thick_by_direct_absorption_percent": 1.0}, "ground_state": {"method": "r²SCAN", "program": "dft", "energy_above_hull_meV_per_atom": 12, "magnetic_order": "antiferromagnetic"}, "notes_on_the_results": {"notes": ["Every transition is moved up by 2.17 eV, which makes the least direct gap 3.54 eV, as in HSE06. The band gap in HSE06 is 3.48 eV, and without phonons nothing is absorbed between the two.", "The transition across r²SCAN's least direct gap is weak: its Kane energy 2|p|²/m is 0.06 eV, as a mean over polarisations. Several states lie at each end, and the Kane energy is summed over those at one end. The first transition at that point whose mean Kane energy is 1 eV or more lies 2.29 eV higher. But absorption is strong just above that gap, so the transition across the least direct gap doesn't describe the edge.", "Some polarisation reaches 1 per μm at 3.54 eV, and at 4.13 eV all of them do, a spread of 0.59 eV. The first polarisation lies along c and the last along b, 90° apart. In between, the strongest absorption falls back to 0.66 per μm, at 3.98 eV.", "Up to 11 eV, the mean ε₂, smoothed by 0.1 eV, has 6 peaks, of which the lowest in energy and the most prominent are 0.92 at 3.6 eV, 2.7 at 4.3 eV, 3.0 at 5.7 eV and 1.8 at 6.9 eV.", "The shift exceeds the gap that it corrects, so the strength of the absorption near the edge is uncertain. Where that absorption is strong, the index is uncertain too, even at long wavelengths. In a magnet one shift for all transitions is crude, and those within an ion's own shell, which colour many such crystals, are missing.", "The remaining notes are on the crystal's structure and ground state.", "The crystal's relaxation moved far from the starting structure.", "Against the structure on which the magnetic orders were first compared, the lowest one's relaxation strains the crystal by up to 19.6% and shifts atoms by up to 0.75 Å.", "Without a U, the gap in r²SCAN of a compound with moments on an open d shell can be several times too narrow."]}, "run_times": {"this_property": ["HSE06 single point with band energies (28 atoms, 24 k-points, bands at 4 k-points, spin-polarised): 85 s on 16 vCPUs (AMD EPYC).", "r²SCAN single point with independent-particle optics, 2 runs (28 atoms, 100 k-points, spin-polarised): 46 s (1 k-point for the optics, 57 empty bands) and 19 min (109 empty bands, k·p interpolation between the k-points) on 16 vCPUs (AMD EPYC).", "Together these used 5.7 vCPU-hours."]}}